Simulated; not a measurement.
{"formula": "Ca3CrN3", "space_group": "Cmcm", "property": "lattice thermal conductivity", "of": {"temperature_K": 600}, "method": {"name": "the phonons' Boltzmann equation with three-phonon, four-phonon and isotope scattering but none by spins, and wave-like tunnelling between branches, on forces from r²SCAN", "program": "The DFT code, phono3py 4.13 and FourPhonon 1.3, with our own scripts for the force constants", "known_error": "In our test of r²SCAN near 300 K on 44 crystals that are bonded in three dimensions, it lay typically 13% above single crystals' measured values and 50% above polycrystals', and one in ten was off by a factor of 2. None of those was a metal or a magnet, or held hydrogen."}, "notes": ["The conductivity is a mean over directions, for the perfect lattice as it is at 0 K, whether or not that survives to this temperature.", "The force constants were fitted to the forces in 100 randomly displaced supercells, with Born charges found by perturbation theory with PBEsol+U, on the crystal as relaxed in that, with a U of 2.8 eV on Cr.", "The forces are those of the antiferromagnetic state that was calculated, at 0 K. Heat that the spins carry is left out, and so is their scattering of phonons. That scattering would lower the lattice's part, above all where the spins are disordered. In our test at 300 K, MnF₂, MnO and MnTe, and NiO and Fe₂O₃ with a U, came out at 0.7 to 1.4 times their measured conductivities, but Cr₂O₃ at 3.4 times.", "The strongest bonds set the cubic forces' share, which says little of a loosely held atom.", "The carriers' medians are weighted by the heat that each mode carries, and that of the free path needn't be the product of the other two. These medians follow whichever modes still carry the heat, so more scattering can raise them.", "Branches are counted from the lowest at each wavevector.", "The phonons' mesh has 450 wavevectors, and a listed mode's share of the heat is that of all its equivalent wavevectors together. The modes nearest Γ also stand for the longer waves that the mesh misses, so their shares, and those of the lowest frequencies, depend on the mesh.", "Tunnelling between branches is in the conductivity, and is left out of the shares of the heat and of the medians.", "The grains' walls are taken to scatter every phonon. The values by axis within one grain have the bulk crystal's tunnelling.", "An element's sites are numbered in the order in which the structure lists them.", "The heat capacity and the diffusivity too are the vibrations' alone.", "Wavevectors q are in the reciprocal axes of the conventional cell. After ≡ comes the shortest equivalent one.", "The remaining notes are on the crystal's structure and ground state.", "r²SCAN can choose the wrong magnetic order, or give one to a crystal that really has none."], "caution": "The crystal's structure or ground state is in some doubt; see the notes after the results.", "structure": {"cell": {"a": 8.437, "b": 10.201, "c": 5.018}, "sites": [["Ca", "4c", 0, 0.1078, 0.25], ["Ca", "8g", 0.2157, 0.3828, 0.25], ["Cr", "4c", 0, 0.6951, 0.25], ["N", "4c", 0, 0.8751, 0.25], ["N", "8g", 0.1914, 0.628, 0.25]], "relaxed_in": "r²SCAN", "starting_structure": "a measured one from the Crystallography Open Database"}, "values": {"conductivity_W_per_m_K": 4.2, "conductivity_by_axis_W_per_m_K": {"a": 3.8, "b": 4.1, "c": 4.8}, "isotopically_pure_conductivity_W_per_m_K": 4.3, "conductivity_in_100_nm_grains_W_per_m_K": 3.2, "conductivity_by_axis_within_one_100_nm_grain_W_per_m_K": {"a": 2.9, "b": 3.0, "c": 3.6}, "frequency_below_which_heat_is_carried_in_100_nm_grains_cm-1": {"50%": 105, "90%": 241}, "percent_of_heat_by_the_lowest_three_branches_in_100_nm_grains": 57, "lattice_thermal_diffusivity_mm2_per_s": 1.7, "isochoric_heat_capacity_MJ_per_m3_K": 2.53, "heat_carriers": {"median_free_path_nm": 18, "median_speed_km_per_s": 3.7, "median_lifetime_ps": 3.7, "percent_of_heat_capacity_that_carries_half_the_heat": 0.76}, "frequency_below_which_heat_is_carried_cm-1": {"50%": 75, "90%": 217}, "percent_of_heat_by_frequency_cm-1": {"0 to 50": 31, "50 to 100": 30, "100 to 150": 16, "150 to 200": 11, "200 to 250": 5, "250 to 300": 3, "over 300": 4}, "percent_of_heat_by_branch": {"1": 32, "2": 23, "3": 13, "4": 6, "5": 3, "6": 3, "7 to 42": 20}, "modes_that_carry_the_most_heat": [{"branch": 1, "at": "q = (0, 1/5, 0)", "equivalent_wavevectors": 2, "frequency_cm-1": 26, "speed_km_per_s": 4.0, "lifetime_ps": 74, "percent_of_heat": 4.2}, {"branch": 2, "at": "q = (0, 0, 1/9)", "equivalent_wavevectors": 2, "frequency_cm-1": 30, "speed_km_per_s": 4.0, "lifetime_ps": 56, "percent_of_heat": 3.8}, {"branch": 1, "at": "q = (1/5, 0, 0)", "equivalent_wavevectors": 2, "frequency_cm-1": 29, "speed_km_per_s": 3.7, "lifetime_ps": 59, "percent_of_heat": 3.8}, {"branch": 1, "at": "q = (1/5, 1/5, 0)", "equivalent_wavevectors": 4, "frequency_cm-1": 40, "speed_km_per_s": 3.9, "lifetime_ps": 33, "percent_of_heat": 3.6}, {"branch": 1, "at": "q = (0, 0, 1/9)", "equivalent_wavevectors": 2, "frequency_cm-1": 27, "speed_km_per_s": 3.6, "lifetime_ps": 60, "percent_of_heat": 3.4}, {"branch": 3, "at": "q = (0, 1/5, 1/9)", "equivalent_wavevectors": 4, "frequency_cm-1": 70, "speed_km_per_s": 6.9, "lifetime_ps": 7.0, "percent_of_heat": 2.3}, {"branch": 1, "at": "q = (0, 1/5, 1/9)", "equivalent_wavevectors": 4, "frequency_cm-1": 38, "speed_km_per_s": 3.9, "lifetime_ps": 21, "percent_of_heat": 2.2}, {"branch": 2, "at": "q = (0, 1/5, 0)", "equivalent_wavevectors": 2, "frequency_cm-1": 27, "speed_km_per_s": 3.9, "lifetime_ps": 37, "percent_of_heat": 2.0}], "heat_capacity_weighted_anharmonic_linewidth_percent_of_frequency": 3.4, "cubic_forces_at_classical_thermal_displacements_percent_of_harmonic": 25, "four_phonon_percent_of_heat_carrying_phonons_scattering": 13, "tunnelling_percent_of_conductivity": 11}, "ground_state": {"method": "r²SCAN", "program": "dft", "energy_above_hull_meV_per_atom": 0, "magnetic_order": "antiferromagnetic"}, "notes_on_the_results": {"notes": ["The conductivity would be 16% higher without four-phonon scattering, and unchanged in the relaxation-time approximation.", "Our own correction for the longest sound waves, which phono3py's mesh samples poorly, gives 14% of the conductivity.", "Tunnelling isn't calculated again for the mean values without four-phonon scattering, with one isotope of each element and in grains, but is held at 0.47 W/(m K).", "By the fitted force constants, the lowest optical mode at Γ is 91 cm⁻¹, with 82% of its kinetic energy on Ca (62% on Ca2 and 20% on Ca1) and 11% on N; and the lowest mode of the waves that double the cell, at the zone-boundary point q = (1, 0, 0) ≡ (0, 1, 0), is 82 cm⁻¹, moving the atoms mostly along a, with 48% of its kinetic energy on Ca (45% on Ca2), 26% on Cr and 26% on N (22% on N2).", "A separate calculation of its harmonic spectrum, by frozen waves, found no imaginary mode at its own wavevectors.", "The remaining notes are on the crystal's structure and ground state.", "An estimate puts this formula's other structure higher. It rests on a stored DFT result in the DFT code's r²SCAN+rVV10, shifted by a fit to the scale of the DFT code's r²SCAN. Only the shift depends on a structure that a learned potential relaxed.", "Without a U, the gap in r²SCAN of a compound with moments on an open d shell can be several times too narrow."]}, "run_times": {"this_property": ["Drawing of randomly displaced supercells: 1 s on 4 vCPUs (Intel Xeon).", "r²SCAN single point, 104 runs (spin-polarised): from 38 s (42 atoms, 24 k-points) to 3.4 min (70 atoms, 36 k-points) on 16 vCPUs, summing to 2.5 h.", "PBEsol+U single point, 6 runs (14 atoms, spin-polarised): from 8 s (24 k-points, light settings) to 41 s (192 k-points) on 4 vCPUs (AMD EPYC), summing to 2.2 min.", "PBEsol+U search for the lowest filling of the orbitals, 2 runs (14 atoms, 3×3×3 k-mesh, spin-polarised, light settings): 14 to 21 s each on 4 vCPUs (AMD EPYC).", "PBEsol+U relaxation (14 atoms, 90 k-points, spin-polarised, 6 steps): 14 s on 16 vCPUs (AMD EPYC).", "PBEsol+U single point with band energies (14 atoms, 192 k-points, bands at 97 k-points, spin-polarised): 30 s on 16 vCPUs (AMD EPYC).", "PBEsol+U single point with band energies (14 atoms, 192 k-points, bands at 4 k-points, spin-polarised): 36 s on 4 vCPUs (AMD EPYC).", "PBEsol+U DFPT permittivity and Born charges with their ground state (14 atoms, 192 k-points, 768-point k-mesh for the field's response in a reduced basis, 1,280-point k-mesh for the sum of the electric susceptibility, spin-polarised): 7.4 min on 16 vCPUs (AMD EPYC).", "phono3py and FourPhonon, phonon Boltzmann transport with three-phonon scattering and randomly sampled four-phonon processes, after a fit of force constants to given forces (14 atoms, 450 three-phonon q-points): 3.9 min on 16 vCPUs (AMD EPYC).", "Together these used 44 vCPU-hours."]}}